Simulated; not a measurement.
{"formula": "GaSe", "space_group": "R3m", "property": "point defect", "of": {"defect": "Ga vacancy", "site": ["Ga", "3a", 0, 0, 0.1009]}, "method": {"name": "HSE06 supercell at one k-point, with the atoms relaxed from where r²SCAN+rVV10 left them after a search in PBEsol, and corrected for its size, with r²SCAN+rVV10's changes of energy in a larger supercell of 128 atoms", "program": "VASP 6.6.1, with our DFT code for the band gap and the permittivities, and pydefect 0.10.1 for the correction", "known_error": "This sort of defect wasn't checked systematically, but donors' levels deeper than 0.1 eV were 0.3 eV from measured ones on average, and anion vacancies' 0.5 eV; those tests had no larger supercell and no relaxation in the hybrid."}, "notes": ["Only the nearest neighbours are listed, so longer bonds may be left out. An element's sites are numbered in the order in which the structure lists them.", "The remaining notes are on the crystal's structure and ground state.", "The gap in r²SCAN+rVV10 is typically 20 to 30% too narrow, by our tests."], "caution": "Some of these results are doubtful; see the notes after them.", "structure": {"cell": {"a": 3.755, "c": 24.09}, "sites": [["Ga", "3a", 0, 0, 0], ["Ga", "3a", 0, 0, 0.1009], ["Se", "3a", 0, 0, 0.2853], ["Se", "3a", 0, 0, 0.4823]], "relaxed_in": "r²SCAN+rVV10", "starting_structure": "a calculated one from the Materials Project"}, "values": {"host_band_gap_eV": 1.83, "stable_charges": [0, -1, -2, -3], "further_charges_may_be_stable": true, "transition_levels": [{"charges": "0/-1", "above_valence_band_eV": 0.06, "below_conduction_band_eV": 1.77, "kind": "shallow acceptor"}, {"charges": "-1/-2", "above_valence_band_eV": 1.59, "below_conduction_band_eV": 0.24}, {"charges": "-2/-3", "above_valence_band_eV": 1.6, "below_conduction_band_eV": 0.23}], "capture_of_a_carrier": {"charge_before": -2, "captures": "hole", "zero_phonon_line_eV": 1.59, "relaxation_energy_eV": 0.45, "mean_phonon_energy_meV": 11, "huang_rhys_factor": 41.9, "classical_barrier_to_nonradiative_capture_eV": 0.72, "emission_peak_if_radiative_eV": 1.14, "emission_width_at_300_K_eV": 0.36}}, "ground_state": {"method": "r²SCAN+rVV10", "program": "our DFT code", "energy_above_hull_meV_per_atom": 0, "magnetic_order": "none"}, "notes_on_the_results": {"notes": ["Charges from +3 to −3 were calculated, in a supercell of 48 atoms whose images lie 11.2 Å apart. There, at one mean-value k-point, away from Γ, VASP relaxed 36 defect structures with PBEsol, and then, with r²SCAN+rVV10, the best at each charge that the defect held. A relaxation stops, often at its first step in the second functional, once it is predicted to gain under 4 meV more in the first or 8 meV in the second, and that gain is counted. One that runs out of steps may have up to 50 meV left. The size correction (after Kumagai and Oba) uses a static permittivity of 6.1 to 10.4 by axis. Each of two sites of Ga had its own search through the charges. The numbers here are for the site Ga2, on which the defect costs least in r²SCAN+rVV10, to within 0.1 eV, in mid-gap.", "VASP then relaxed the perfect cell and four of the defect's structures in HSE06, on the same lattice but without dispersion forces. The perfect cell's atoms moved by up to 0.02 Å, which gained 0.01 eV, and the defect's structures were given the same moves beforehand. The valence-band top is the perfect cell's highest level, moved by r²SCAN's step from its k-point to the true top. The gap of 1.83 eV is HSE06's by our DFT code on r²SCAN's structure, less the 0.01 eV by which relaxing narrowed it at the cell's k-point.", "With r²SCAN+rVV10, VASP also relaxed the states that are stable or nearly so in a larger supercell, of 128 atoms whose images lie 15.0 Å apart, and corrected them likewise. That changed their energies by +0.14 eV at −1, +0.19 eV at −2 and +0.29 eV at −3. HSE06 wasn't run in that cell, and its energies at those charges are given the same changes.", "As the Fermi level rises through the gap, the defect's charge goes from 0 to −1, then −2, then −3. (0/−1) is shallow: no deeper state of its hole was found, and a hydrogen-like model with a calculated band mass of 0.34 free-electron masses binds it by roughly 0.061 eV. (−1/−2) lies 1.59 eV above the valence-band top and 0.24 eV below the conduction-band bottom. (−2/−3) lies 1.60 eV above the valence-band top and 0.23 eV below the conduction-band bottom. No positive state was found to be stable in the gap.", "Counting from the valence-band top, the study from r²SCAN+rVV10's energies, in HSE06's gap of 1.84 eV on r²SCAN's structure, has (0/−1) shallow, about 0.061 eV from the valence-band top by a hydrogen-like model; (−1/−2) at 1.47 eV; (−2/−3) at 1.59 eV.", "At a charge of −1, its nearest Ga (at first 2.44 Å away) moves about 0.85 Å inwards, and its 3 nearest Se (at first 2.45 Å away) move by up to 0.1 Å outwards and 0.5 Å inwards. At a charge of −2, with one unpaired electron and 35% of the atoms' spin on one Ga, one Ga atom nearby moves 1.0 Å, to lie between two empty sites, and then has 6 Se at 2.82 to 3.12 Å. At a charge of −3, one Ga atom nearby moves 1.0 Å, to lie between two empty sites, and then has 6 Se at 2.97 to 3.37 Å.", "In HSE06 some of the charge is in a band at a charge of 0, so that state is left out.", "The defect's own relaxation in HSE06 gained 0.02 eV at −1, 0.01 eV at −2 and 0.02 eV at −3.", "At a charge of −2 the defect can capture a hole from the valence-band top, which frees 1.59 eV. The atoms then move, by 8.6 amu^½ Å in mass-weighted distance, and give 0.45 eV to phonons, so the emission peaks at 1.14 eV. Of that relaxation, 0.06 eV is the correction for the cell's size, mostly for the ions' polarisation beyond it. The motion and its forces are only those within the cell. By the forces that set off that motion, the phonons' mean energy is 11 meV, and so the Huang–Rhys factor is 42. That makes the band 0.16 eV wide at half its height in the cold, and 0.36 eV at 300 K. The two states' parabolas cross 0.72 eV up, which is the classical barrier to capture without light. Any error in HSE06's gap passes into these energies. Stiff modes rule the phonons' mean energy, so the Huang–Rhys factor is a lower bound. In our one test, HSE06 put the emission of C in GaN 0.6 eV too low.", "That near the conduction-band bottom, and at so high a charge, (−1/−2) and (−2/−3) may not lie in the gap at all, given the error of the correction for the cell's size.", "The levels on the other site are only for information, and are from r²SCAN+rVV10's energies in the first supercell, counted from HSE06's valence-band top. On Ga1 it costs 0.04 eV more in mid-gap, and has (0/−1) shallow, about 0.061 eV from the valence-band top by a hydrogen-like model; (−1/−2) at 1.37 eV; (−2/−3) at 1.50 eV.", "These further numbers aren't settled. A state at a charge of 0 isn't counted, since some of the charge is in a band. If it is counted, then by HSE06's own states, at 0, −1, −2 and −3, (0/−1) lies 0.19 eV above the valence-band top. The energy of so spread a hole depends on the cell. At its one k-point, the perfect crystal's highest filled level lies 0.20 eV below the valence-band top, and the hole gains up to 0.11 eV by exchange with itself.", "The study in r²SCAN has these doubts, which the hybrid hasn't tested. Two or more of the vacancy's holes can bond the anions around it in many ways, and the search began from few of those. In our tests on cations' vacancies a wider one lowered some states by over 1 eV, and changed the stable charges of 25 of 38, mostly by adding a positive one low in the gap. So at the charges that hold that many holes the energy may be too high, and a stable charge or a level may be missing or wrong.", "A shallow level's depth isn't the hybrid's own, since the model takes its mass and permittivity from the study in r²SCAN. The charge −2 is stable by only 0.01 eV, which is within this method's error, so it may not be stable at all."]}, "run_times": {"this_property": ["Our DFT code, r²SCAN single point, 2 runs (4 atoms): 5 s (100 k-points) and 12 s (400 k-points) on 4 vCPUs.", "Our DFT code, r²SCAN single point with band energies, 4 runs (4 atoms): from 7 s (100 k-points, bands at 25 k-points) to 11 s (100 k-points, bands at 80 k-points) on 4 vCPUs, summing to 36 s.", "Our DFT code, HSE06 single point with band energies (4 atoms, 196 k-points, bands at 2 k-points): 23 s on 16 vCPUs (AMD EPYC).", "Our DFT code, r²SCAN DFPT Γ-point phonons, permittivity and Born charges with their ground state (4 atoms, 256 k-points, 864-point k-mesh for the density and further k-points of its own for the field's response): 31 s on 16 vCPUs (AMD EPYC).", "pydefect, finite-size charge corrections, 46 runs: 2 to 3 s each on 4 vCPUs, summing to 1.7 min.", "Its runs, timed or not, include those on the perfect crystal, and the semilocal search for the defect's structures."]}}